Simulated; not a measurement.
{"material": "amorphous B₀.₇Si₀.₃O₁.₆₅ on 4H-SiC", "family": "amorphous insulators on GaN and silicon carbide", "design": {"channel": "4H-SiC", "host": "B", "guest": "Si", "share": 0.3, "nitrogen": 0}, "what": "one cell of amorphous B₀.₇Si₀.₃O₁.₆₅", "formula": "B32O76Si14", "method": "Quenched from the melt with the learned potential PET-MAD, which also gave the vibrations, and relaxed with its cell in r²SCAN (our DFT code). The gap with vibrations is from one snapshot, so its difference from the gap at rest is noisy. A gap is at Γ. It passes over one filled level for every 20 anions, and up to as many empty ones that are spread over fewer than ten atoms. The optical permittivity is from r²SCAN in VASP.", "check_against_measurements": {"summary": "Barriers for holes were compared with 18 photoemission values from three groups, mostly of simple oxides on GaN. A change of insulator within one group's values was 0.63 eV off, against 1.03 eV for predicting no change, but among the metal oxides alone it was hardly better than predicting no change. Barriers for electrons failed the same check (1.6 eV off, no better than no change), and oxynitrides, the interface's own dipole and the other properties are unchecked.", "properties": {"barrier for holes": {"bar": "missed, with an error in a change of 0.63 eV, where 0.5 was allowed and predicting no change gives 1.03", "least_change_taken_as_resolved": "0.65 eV"}}, "failed": {"barrier for electrons": "an error in a change of 1.63 eV, against a bar of 0.50 and 1.60 for predicting no change"}}, "known_limit": "Against 12 measured cases on GaN and SiC, ten of this method's conduction edges were within about 0.8 eV, as often high as low. MgO's was about 3 eV too low, and that of an oxide of Al and Ti 1.5 eV too high. So a change in the barrier for electrons between insulators was no better than predicting none.", "caveats": ["By our own rule, a cell is partly crystallised if its cations' strongest Bragg peak is over half a perfect crystal's. Glassy ones have 0.15 to 0.4 of it, and some lie between.", "The hybrid's gaps of these glasses can miss those of real films by about 2 eV either way. Silica's is 9.9 eV against a measured 8.9 (Afanas'ev and Stesmans, 2000), and MgO's barriers on GaN are 2.3 eV for holes and 0.1 for electrons, against a measured 1.2 and 2.8 (Supardan and colleagues, 2019)."], "quench_ps": 13.8, "partly_crystallised": false, "density_g_cm3": 1.758, "optical_permittivity_zz": 1.982, "gap_ev": {"r2scan": 6.674, "hse06": 7.727, "dielectric_dependent_pbe0": 11.069, "dielectric_dependent_pbe0_with_vibrations": 10.604}, "cations": {"B": {"anions_around": 3.0, "median_bond_angstrom": 1.365}, "Si": {"anions_around": 4.0, "median_bond_angstrom": 1.618}}, "largest_force_left_ev_angstrom": 0.047, "structure_from_learned_potential": {"lattice_angstrom": [[12.3, 0.0, 0.0], [0.0, 12.3, 0.0], [0.0, 0.0, 12.3]], "sites_fractional": [["O", 0.9069, 0.3701, 0.2301], ["O", 0.0665, 0.1438, 0.3321], ["O", 0.3008, 0.4758, 0.1364], ["O", 0.3247, 0.9745, 0.0397], ["B", 0.2777, 0.3576, 0.5431], ["O", 0.027, 0.3911, 0.0802], ["B", 0.1445, 0.213, 0.5929], ["O", 0.6076, 0.1156, 0.878], ["B", 0.4197, 0.3326, 0.6948], ["O", 0.452, 0.5312, 0.5066], ["O", 0.3817, 0.6724, 0.1696], ["O", 0.6573, 0.7666, 0.9817], ["B", 0.0465, 0.6504, 0.5552], ["O", 0.2652, 0.6947, 0.7522], ["B", 0.669, 0.7493, 0.091], ["O", 0.1826, 0.3, 0.5352], ["B", 0.6741, 0.164, 0.1584], ["B", 0.5466, 0.5857, 0.5235], ["B", 0.4204, 0.3498, 0.9024], ["B", 0.1345, 0.2191, 0.2867], ["Si", 0.7854, 0.5373, 0.7613], ["O", 0.7339, 0.3136, 0.3471], ["Si", 0.948, 0.2929, 0.6426], ["B", 0.7438, 0.2399, 0.6974], ["O", 0.1848, 0.0903, 0.9727], ["B", 0.4312, 0.127, 0.4369], ["Si", 0.7716, 0.0235, 0.2989], ["O", 0.9959, 0.061, 0.0108], ["B", 0.347, 0.9646, 0.1485], ["O", 0.7371, 0.9919, 0.4223], ["O", 0.7885, 0.917, 0.2251], ["B", 0.3164, 0.1233, 0.2793], ["O", 0.5342, 0.7313, 0.8087], ["O", 0.3278, 0.3643, 0.6422], ["O", 0.2104, 0.1352, 0.6387], ["O", 0.7807, 0.4738, 0.6454], ["Si", 0.5751, 0.209, 0.9639], ["B", 0.6146, 0.0115, 0.8416], ["O", 0.7264, 0.6534, 0.7496], ["O", 0.3429, 0.835, 0.6266], ["O", 0.4457, 0.781, 0.9977], ["O", 0.0258, 0.0008, 0.2131], ["Si", 0.6164, 0.7128, 0.7077], ["B", 0.595, 0.4503, 0.2166], ["O", 0.923, 0.7593, 0.2805], ["O", 0.5985, 0.3332, 0.4841], ["O", 0.0935, 0.3086, 0.2357], ["O", 0.1398, 0.6858, 0.6062], ["O", 0.2067, 0.3604, 0.0075], ["O", 0.6846, 0.9943, 0.7569], ["O", 0.6522, 0.3166, 0.9509], ["B", 0.741, 0.5967, 0.4495], ["Si", 0.5465, 0.8035, 0.9177], ["O", 0.8538, 0.2335, 0.712], ["O", 0.0612, 0.238, 0.9743], ["O", 0.9921, 0.5627, 0.5969], ["O", 0.6303, 0.5847, 0.4503], ["O", 0.8837, 0.0933, 0.3078], ["O", 0.3689, 0.0311, 0.6659], ["Si", 0.579, 0.2271, 0.5597], ["Si", 0.7791, 0.3437, 0.2253], ["B", 0.69, 0.3611, 0.8572], ["Si", 0.3953, 0.5451, 0.1986], ["O", 0.6471, 0.8296, 0.6567], ["Si", 0.8564, 0.814, 0.1806], ["O", 0.2449, 0.2071, 0.2912], ["B", 0.8284, 0.4465, 0.547], ["O", 0.9122, 0.5565, 0.7936], ["O", 0.4888, 0.2591, 0.6492], ["O", 0.1281, 0.5631, 0.7589], ["O", 0.4372, 0.374, 0.7959], ["O", 0.7874, 0.6958, 0.4353], ["O", 0.3381, 0.1263, 0.4988], ["O", 0.0355, 0.202, 0.6081], ["O", 0.6749, 0.0917, 0.2424], ["O", 0.5819, 0.7552, 0.1606], ["B", 0.3509, 0.9275, 0.6933], ["B", 0.2177, 0.9933, 0.0174], ["B", 0.3076, 0.0981, 0.6008], ["B", 0.31, 0.7906, 0.7265], ["O", 0.8057, 0.506, 0.4566], ["O", 0.8933, 0.3567, 0.5398], ["O", 0.38, 0.5358, 0.3275], ["B", 0.7035, 0.9243, 0.6733], ["Si", 0.0124, 0.5137, 0.7197], ["O", 0.9385, 0.8563, 0.0857], ["B", 0.1017, 0.331, 0.0212], ["O", 0.7015, 0.4443, 0.1834], ["O", 0.5621, 0.3952, 0.309], ["B", 0.3847, 0.4917, 0.428], ["O", 0.1431, 0.9171, 0.0519], ["O", 0.3261, 0.8809, 0.7943], ["O", 0.4518, 0.2515, 0.9462], ["B", 0.9905, 0.079, 0.2838], ["Si", 0.454, 0.7732, 0.129], ["O", 0.4118, 0.8843, 0.1874], ["B", 0.2937, 0.4222, 0.0398], ["O", 0.378, 0.4282, 0.9679], ["O", 0.7842, 0.9506, 0.6031], ["Si", 0.0228, 0.9565, 0.089], ["O", 0.8889, 0.8777, 0.4594], ["O", 0.5321, 0.1312, 0.4827], ["O", 0.0091, 0.7019, 0.4654], ["O", 0.5901, 0.1606, 0.086], ["B", 0.1782, 0.6465, 0.7043], ["O", 0.0121, 0.3831, 0.7166], ["O", 0.5558, 0.9315, 0.8898], ["O", 0.5551, 0.6378, 0.6208], ["B", 0.0066, 0.356, 0.1835], ["O", 0.31, 0.4126, 0.4532], ["O", 0.7283, 0.4651, 0.8554], ["B", 0.6334, 0.3464, 0.38], ["B", 0.8018, 0.9385, 0.495], ["O", 0.756, 0.2393, 0.1479], ["O", 0.6817, 0.3015, 0.764], ["O", 0.293, 0.0371, 0.2148], ["Si", 0.903, 0.7562, 0.4105], ["O", 0.6938, 0.19, 0.6117], ["O", 0.5182, 0.5081, 0.1621], ["O", 0.7706, 0.729, 0.1312], ["O", 0.4177, 0.128, 0.3279], ["B", 0.0805, 0.1299, 0.9827]]}, "structure_after_r2scan": {"lattice_angstrom": [[11.734, 0.381, -0.764], [0.381, 12.877, 0.026], [-0.764, 0.026, 12.28]], "sites_fractional": [["O", 0.9242, 0.3065, 0.232], ["O", 0.0316, 0.1204, 0.3718], ["O", 0.2923, 0.4596, 0.091], ["O", 0.3364, 0.9903, 0.101], ["B", 0.3147, 0.4139, 0.494], ["O", 0.0639, 0.3598, 0.1233], ["B", 0.2192, 0.2742, 0.5794], ["O", 0.5893, 0.1164, 0.8505], ["B", 0.4559, 0.363, 0.6589], ["O", 0.4252, 0.6068, 0.4512], ["O", 0.3801, 0.6414, 0.0705], ["O", 0.6594, 0.7901, 0.9576], ["B", 0.0305, 0.671, 0.5878], ["O", 0.1988, 0.7624, 0.8332], ["B", 0.6756, 0.7434, 0.059], ["O", 0.222, 0.3631, 0.5195], ["B", 0.6493, 0.1535, 0.1355], ["B", 0.5335, 0.6318, 0.487], ["B", 0.3858, 0.3551, 0.8469], ["B", 0.126, 0.1455, 0.323], ["Si", 0.7748, 0.513, 0.7512], ["O", 0.7493, 0.2862, 0.3432], ["Si", 0.013, 0.3182, 0.6508], ["B", 0.8272, 0.2426, 0.7226], ["O", 0.1789, 0.1025, 0.0255], ["B", 0.4712, 0.0931, 0.5123], ["Si", 0.7324, 0.0013, 0.2771], ["O", 0.9822, 0.0577, 0.013], ["B", 0.3654, 0.9198, 0.1865], ["O", 0.6817, 0.9487, 0.3781], ["O", 0.7628, 0.9164, 0.1868], ["B", 0.332, 0.0381, 0.3463], ["O", 0.5282, 0.748, 0.7754], ["O", 0.4184, 0.4041, 0.5573], ["O", 0.3156, 0.2076, 0.5962], ["O", 0.7877, 0.4523, 0.6374], ["Si", 0.5544, 0.2117, 0.926], ["B", 0.5993, 0.0166, 0.8162], ["O", 0.7003, 0.6205, 0.7276], ["O", 0.299, 0.8825, 0.7223], ["O", 0.4345, 0.8006, 0.9542], ["O", 0.9956, 0.0137, 0.2212], ["Si", 0.618, 0.7212, 0.6886], ["B", 0.6034, 0.4276, 0.2], ["O", 0.9166, 0.7813, 0.291], ["O", 0.6292, 0.3296, 0.4791], ["O", 0.118, 0.2286, 0.2522], ["O", 0.1098, 0.7209, 0.6574], ["O", 0.1712, 0.3545, 0.9704], ["O", 0.6761, 0.9953, 0.7441], ["O", 0.6348, 0.3083, 0.9208], ["B", 0.7374, 0.5886, 0.4354], ["Si", 0.5376, 0.8211, 0.882], ["O", 0.9425, 0.2425, 0.7174], ["O", 0.0309, 0.2325, 0.9894], ["O", 0.9805, 0.5867, 0.6249], ["O", 0.6242, 0.5831, 0.4446], ["O", 0.8471, 0.0558, 0.3313], ["O", 0.2873, 0.077, 0.7277], ["Si", 0.6272, 0.248, 0.5783], ["Si", 0.7877, 0.302, 0.2215], ["B", 0.7102, 0.3389, 0.8541], ["Si", 0.3929, 0.5335, 0.1399], ["O", 0.6983, 0.8179, 0.6857], ["Si", 0.8547, 0.82, 0.1711], ["O", 0.2261, 0.0873, 0.3435], ["B", 0.843, 0.4419, 0.5448], ["O", 0.9036, 0.5351, 0.8078], ["O", 0.5569, 0.3028, 0.6723], ["O", 0.1149, 0.6014, 0.8088], ["O", 0.3964, 0.39, 0.7435], ["O", 0.7788, 0.6776, 0.4011], ["O", 0.4257, 0.0522, 0.6018], ["O", 0.1215, 0.2489, 0.617], ["O", 0.6354, 0.082, 0.2143], ["O", 0.5854, 0.7152, 0.1095], ["B", 0.2738, 0.9811, 0.7648], ["B", 0.2221, 0.0089, 0.0706], ["B", 0.3412, 0.1101, 0.6429], ["B", 0.2369, 0.8541, 0.8068], ["O", 0.8096, 0.5008, 0.4531], ["O", 0.9325, 0.3697, 0.5445], ["O", 0.3818, 0.5631, 0.2648], ["B", 0.6954, 0.9225, 0.6672], ["Si", 0.0173, 0.5314, 0.746], ["O", 0.9448, 0.8607, 0.0929], ["B", 0.0917, 0.3164, 0.0283], ["O", 0.7113, 0.4054, 0.1706], ["O", 0.5776, 0.3952, 0.3008], ["B", 0.3732, 0.5452, 0.3716], ["O", 0.1507, 0.935, 0.1003], ["O", 0.2172, 0.9522, 0.8533], ["O", 0.4252, 0.2574, 0.884], ["B", 0.9562, 0.0627, 0.3086], ["Si", 0.4486, 0.7457, 0.0753], ["O", 0.4081, 0.8218, 0.1688], ["B", 0.2652, 0.412, 0.9932], ["O", 0.3325, 0.4224, 0.9115], ["O", 0.7134, 0.9597, 0.5681], ["Si", 0.0152, 0.9646, 0.1042], ["O", 0.8428, 0.8537, 0.4776], ["O", 0.5655, 0.1482, 0.5288], ["O", 0.0008, 0.7058, 0.4833], ["O", 0.5636, 0.1712, 0.0518], ["B", 0.1426, 0.6934, 0.7658], ["O", 0.0618, 0.4129, 0.7279], ["O", 0.5323, 0.9437, 0.8522], ["O", 0.549, 0.7021, 0.5698], ["B", 0.0325, 0.2982, 0.2042], ["O", 0.3021, 0.472, 0.4005], ["O", 0.7102, 0.4428, 0.8296], ["B", 0.6531, 0.3363, 0.3748], ["B", 0.7463, 0.9185, 0.4749], ["O", 0.7489, 0.2054, 0.144], ["O", 0.7872, 0.2683, 0.8183], ["O", 0.352, 0.9488, 0.2905], ["Si", 0.8851, 0.7525, 0.4113], ["O", 0.7558, 0.215, 0.6328], ["O", 0.5201, 0.4791, 0.1304], ["O", 0.7847, 0.728, 0.1122], ["O", 0.4233, 0.0766, 0.4091], ["B", 0.0632, 0.1303, 0.0055]]}, "run_times": ["r²SCAN and HSE06 on the channel's crystal in our DFT code (8 atoms): 8 s on 16 vCPUs (Intel Xeon).", "melt, quench and vibrations of the glass with PET-MAD, 6 runs (122 atoms): 3,796 to 4,009 s each on 4 vCPUs (AMD EPYC).", "r²SCAN relaxation of the glass in our DFT code, 6 runs (122 atoms): 417 to 1,192 s each on 16 vCPUs (AMD EPYC, Intel Xeon).", "levels of the glass in our DFT code, once with HSE06 and twice with dielectric-dependent PBE0, 6 runs (122 atoms): 204 to 392 s each on 16 vCPUs (AMD EPYC).", "melt and quench of the insulator on the channel with PET-MAD, 10 runs (294 atoms): 834 to 2,207 s each on 16 vCPUs (AMD EPYC, Intel Xeon).", "r²SCAN relaxation of the stack in our DFT code, 10 runs (390 atoms): 211 to 672 s each on 16 vCPUs (AMD EPYC, Intel Xeon)."]}